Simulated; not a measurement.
{"formula": "Ru2MnGe", "space_group": "Fm-3m", "property": "relaxed structure and ground state", "method": {"name": "vdW-DF-cx", "program": "VASP 6.6.1", "in_general": "The crystal is relaxed with density functional theory in VASP, a plane-wave PAW code, using vdW-DF-cx, a nonlocal van der Waals functional, with spin. DFT starts from a learned potential's guess (PET-MAD or PET-OMat) where that lies near the starting structure, and from the starting structure too where the guess goes far. A few collinear magnetic orders are tried wherever a moment survives, and the relaxation keeps the starting symmetry unless such an order lowers it. All this is at 0 K, for perfectly ordered crystals, without zero-point energy, spin–orbit coupling or a Hubbard U. VASP gives the energies, forces and stresses, and our own optimiser moves the atoms and the cell, with the stress corrected for the finite cutoff.", "caveats": ["This functional's exchange is a GGA's, which makes a magnetic insulator's gap far too narrow, or closes it. In our test rev-vdW-DF2 gave NiCl₂ 1.0 eV, where HSE06 gave 4.2."]}, "notes": ["This functional's exchange is a GGA's, which makes a magnetic insulator's gap far too narrow, or closes it. In our test rev-vdW-DF2 gave NiCl₂ 1.0 eV, where HSE06 gave 4.2."], "values": {"volume_Å3_per_atom": 13.1, "density_g_per_cm3": 10.45, "formation_energy_eV_per_atom": -0.259, "band_gap_eV": 0.0, "magnetic_order": "antiferromagnetic", "net_spin_moment_μB_per_formula_unit": 0.0, "largest_atomic_spin_moment_μB": 2.97}, "structure": {"cell": {"a": 5.94}, "sites": [["Ru", "8c", 0.25, 0.25, 0.25], ["Mn", "4a", 0, 0, 0], ["Ge", "4b", 0.5, 0.5, 0.5]], "relaxed_in": "vdW-DF-cx", "starting_structure": "a calculated one from the Materials Cloud three-dimensional crystals database, as copied in the data set Massive Atomic Diversity", "before_relaxation": {"space_group": "Fm-3m", "cell": {"a": 5.924}, "sites": [["Ru", "8c", 0.25, 0.25, 0.25], ["Mn", "4a", 0, 0, 0], ["Ge", "4b", 0.5, 0.5, 0.5]]}}, "notes_on_the_results": {"notes": ["Relaxed Ru₂MnGe: space group Fm-3m, 4 atoms in the primitive cell, 13.10 Å³ per atom, 10.45 g/cm³", "Neighbours: Ru has 4 Mn at 2.57 Å, 4 Ge at 2.57 Å and 6 Ru at 2.97 Å. Mn has 8 Ru at 2.57 Å and 6 Ge at 2.97 Å. Ge has 8 Ru at 2.57 Å and 6 Mn at 2.97 Å.", "Formation energy: −0.259 eV per atom, from hcp Ru (space group P6_3/mmc), antiferromagnetic fcc Mn (space group Fm-3m, not its usual form) and Ge (space group Fd-3m).", "Magnetism: antiferromagnetic, with no net moment. Spins are opposed in half of the Mn–Mn pairs at 4.20 Å and in all at 5.94 Å. The spins form alternating (111) layers, 3.4 Å apart. The moments within atomic spheres, whose radii are about 0.4 of each atom's shortest bond and so grow with it, are Ru ±0.07, Mn ±2.97 μB.", "This is the lowest state found from five collinear starts. On the structure relaxed from parallel spins, rougher runs with fewer k-points give the states these energies in meV per Mn, by the share of Mn–Mn pairs that are opposed: this order (half at 4.20 Å and all at 5.94 Å), −38; parallel, 0; 2/3 at 4.20 Å and none at 5.94 Å, +48; 2/3 at 4.20 Å and 1/3 at 5.94 Å, +66. With each relaxed and with the full k-points, this state lies 34 meV per Mn below parallel spins. The list leaves out the state without moments, which lies at +1052.", "Band gap (vdW-DF-cx): none, so it is a metal. The density of states at the Fermi level, averaged over about 0.1 eV, is 0.63 per eV per atom."]}, "run_times": {"this_calculation": ["VASP, vdW-DF-cx single point, 8 runs: from 17 s (4 atoms, 432 k-points, light settings) to 2.9 min (8 atoms, 500 k-points, spin-polarised) on 16 vCPUs, summing to 9.2 min.", "VASP, vdW-DF-cx single point (16 atoms, 128 k-points, spin-polarised, light settings): 6.5 min on 32 vCPUs (AMD EPYC).", "The learned potential PET-OMat, finite-difference Hessian to precondition DFT's relaxation, 4 runs: from 10 s to 12 s (both of those: 4 atoms) on 4 vCPUs (AMD EPYC), summing to 43 s.", "VASP, vdW-DF-cx relaxation, 4 runs (spin-polarised): from 2.0 min (4 atoms, 7×7×7 k-mesh, 3 steps) to 9.4 min (8 atoms, 500 k-points, 3 steps) on 16 vCPUs, summing to 21 min.", "VASP, vdW-DF-cx single point with band energies (8 atoms, 500 k-points, bands at 150 k-points, spin-polarised): 7.5 min on 16 vCPUs (AMD EPYC).", "Together these used 14 vCPU-hours."]}}